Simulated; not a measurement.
{"property": "how strain changes a hop's barrier", "host": "polar orthorhombic HfO2", "formula": "HfO2", "defect": "an interstitial Mo", "symbol": "Mo_i", "method": "Plane-wave PAW DFT, in a supercell of 144 sites with one k-point away from Γ, Gaussian smearing of 0.01 eV and no symmetry, at 0 K and without vibrations, dispersion or spin–orbit coupling. The starts are the lowest form and the highest saddle of the lowest path for long-range travel that a search with elastic bands had found in r²SCAN, without strain and with an older build. r²SCAN relaxed the atoms to 0.005 eV/Å without strain, and to 0.01 at each strain of the series. The saddle, to twice those forces, came from a minimum-mode search that tested its curvature and order once but not its ends, and was mostly followed by relaxations across that mode and our own Newton steps along it. HSE06 and PBEsol each moved the atoms again, without strain. Each method has its own lattice and elastic constants, and its cutoff's middle is 570 eV in r²SCAN, 510 eV in HSE06 and 510 eV in PBEsol. Each relaxed cell was searched for lower electronic states. A strained one starts from the unstrained structure and magnetic order, so another form may come lower under strain. Dipoles come from the stress less the perfect supercell's, averaged over the defect's own symmetry. Charged formation energies have Kumagai and Oba's correction, with r²SCAN's static permittivity and its slope in the strain. Their dipoles take the band edge's own slope, in place of the program's estimated offset. A barrier is a plain difference of energies.", "known_error": "This kind missed its check against measurements. The main methods missed five measured migration volumes, all small, by 93% of their mean size on average. Only one was in a host with a gap, germanium, where r²SCAN has the right sign but over twice the size. No saddle's anisotropy was checked. A migration volume can depend on the supercell's size, mostly in oxides and Ge. In r²SCAN a larger supercell changed 13 of 77 migration volumes by over 10% and 0.5 Å³, with a median of 19% among those. Ten of them were among the 32 in oxides, and two among the five in Ge.", "definitions": "Strain and stress are positive in tension. The conventional cell's a lies along x and its b in the plane of x and y, and tensors are listed as xx, yy, zz, yz, xz and xy. The elastic dipole is minus the formation energy's slope in the strain, with the atoms' chemical potentials fixed. The relaxation volume is that energy's slope in the pressure, where 1 Å³ is 6.24 meV/GPa. It's the crystal's change of volume at a fixed number of sites. An atom's listed neighbours are only its nearest, and may leave out bonds that are over about a tenth longer. A charged defect's values depend on where its electrons go, and have the Fermi level tied to the valence band's top unless they name the conduction band. Where a strain splits either edge, dipoles and slopes take its mean. The barrier is the saddle's energy over the lowest form's, which needn't lie beside it, and leaves out the defect's formation. The migration dipole is the saddle's less the mean over the lowest form's orientations, and a positive migration volume means that pressure raises the barrier. Under biaxial strain the crystal is a film on the named plane with a free face, and under uniaxial stress a bar along the named direction with free sides, both by linear elasticity.", "notes": ["By the search, a change of spin on the way could lower the barrier.", "Another saddle on the path lay within 0.15 eV of this one, and could become the highest under strain.", "This charge needn't be the stable one at a given Fermi level.", "The series changes the barrier by more than the margin at which the search met another path's top. No such rival was strained, so at the larger strains this needn't be the barrier to travel.", "Without strain, one such path runs only along one line, or any equivalent one, and the search found none as low that spreads further.", "At a biaxial strain of +2% in r²SCAN, the lowest form may have changed its form, as an atom moved 0.45 Å and its energy is 76 meV lower than the stresses account for.", "At a biaxial strain of +2% in r²SCAN, the search took the lowest form to another electronic state, 0.03 eV lower.", "At a biaxial strain of -2% in r²SCAN, the search took the saddle to another electronic state, 0.09 eV lower."], "host_crystal": {"space_group": "Pca2_1", "a_b_c_Å": {"r²SCAN": [5.246, 5.03, 5.059], "HSE06": [5.245, 5.034, 5.061], "PBEsol": [5.228, 5.018, 5.042]}, "volume_per_atom_Å3": {"r²SCAN": 11.12, "HSE06": 11.14, "PBEsol": 11.02}, "bulk_modulus_GPa": {"r²SCAN": 223, "HSE06": 222, "PBEsol": 222}, "elastic_constants_in_r²SCAN_GPa": {"C11": 391, "C12": 149, "C13": 112, "C22": 419, "C23": 134, "C33": 411, "C44": 98, "C55": 94, "C66": 138}, "band_gap_eV": {"r²SCAN": 4.94, "HSE06": 6.09, "PBEsol": 4.34}, "gap_under_pressure_meV_per_GPa": {"r²SCAN": 11.1, "HSE06": 8.8, "PBEsol": 11.4}}, "lowest_form": {"charge": 2, "net_spin_μB": 0, "structure_in_r²SCAN": {"point_group_within_0.1_Å": "1", "in_words": "One Mo lies between the sites, with 6 O at 2.02 to 2.26 Å, 1 O at 2.42 Å and 6 Hf at 2.66 to 2.87 Å. One O has 1 Mo at 2.02 Å and 3 Hf at 2.13 to 2.31 Å, and lies 0.54 Å from a site of O, which in the perfect crystal has 3 neighbours at a mean 2.10 Å.", "nearest_atoms_Å": ["O 0.57 0.59 -0.59", "Mo -0.57 -0.59 0.59", "O -1.61 -1.74 -0.77", "O -1.08 0.82 2.09", "Hf -0.50 2.15 0.38", "O -1.89 -1.81 1.73", "O 0.69 -2.01 1.71", "Hf -0.16 -0.72 -2.25", "O -2.10 0.81 -0.31", "Hf 2.19 -0.69 0.46", "O 0.92 -1.92 -0.77", "Hf -0.21 -0.77 3.21", "Hf -0.61 -3.30 0.51", "Hf -3.32 -0.79 0.46"]}, "Bader_charges_and_volumes_in_r²SCAN": "Mo +1.42 e and 10.6 Å³; O -1.32 e and 10.4 Å³; the perfect host's Hf +2.74 e and 9.8 Å³; the perfect host's O -1.37 e and 11.8 Å³", "elastic_dipole_eV": {"r²SCAN": [21.7, 21.4, 21.9, -2.4, 0.9, 5.3], "HSE06": [21.0, 20.4, 21.1, -2.6, 1.2, 5.5], "PBEsol": [20.0, 20.6, 20.9, -2.3, 0.8, 5.7]}, "relaxation_volume_Å3": {"r²SCAN": 15.6, "HSE06": 15.1, "PBEsol": 14.8}, "relaxation_volume_with_the_Fermi_level_at_the_conduction_band_Å3": {"r²SCAN": 19.1, "HSE06": 17.9, "PBEsol": 18.5}}, "saddle": {"charge": 2, "net_spin_μB": 0, "structure_in_r²SCAN": {"point_group_within_0.1_Å": "1", "in_words": "One Mo lies between the sites, with 1 O at 1.76 Å, 3 O at 2.04 to 2.18 Å, 1 O at 2.37 Å and 1 Hf at 2.44 Å. The host's other largest moves are Hf by 0.81 Å, O by 0.49 Å, O by 0.46 Å and O by 0.40 Å.", "nearest_atoms_Å": ["Mo 0.00 0.00 0.00", "O 0.35 0.68 -1.58", "O 1.53 -0.13 1.34", "O -1.11 0.57 1.62", "O -0.32 -2.05 0.65", "O -2.08 -0.11 -1.12", "Hf 1.29 -1.91 -0.81", "O 2.41 -2.84 -2.15"]}, "Bader_charges_and_volumes_in_r²SCAN": "Mo +1.37 e and 11.8 Å³", "elastic_dipole_eV": {"r²SCAN": [20.8, 17.2, 25.9, -3.6, -5.6, -12.6], "HSE06": [20.5, 17.1, 26.2, -3.6, -5.0, -13.0], "PBEsol": [19.9, 15.5, 23.4, -2.7, -5.3, -12.2]}, "relaxation_volume_Å3": {"r²SCAN": 15.5, "HSE06": 15.6, "PBEsol": 14.3}, "relaxation_volume_with_the_Fermi_level_at_the_conduction_band_Å3": {"r²SCAN": 19.0, "HSE06": 18.4, "PBEsol": 18.0}}, "hop": {"largest_moves_between_its_ends": "Mo by (-0.8, 0.0, -0.2) Å", "barrier_eV": {"r²SCAN": 2.98, "HSE06": 3.22, "PBEsol": 2.89}, "migration_dipole_eV": {"r²SCAN": [-0.9, -4.2, 4.0, -3.6, -5.6, -12.6], "HSE06": [-0.4, -3.3, 5.1, -3.6, -5.0, -13.0], "PBEsol": [0.0, -5.1, 2.5, -2.7, -5.3, -12.2]}, "migration_volume_Å3": {"r²SCAN": -0.1, "HSE06": 0.5, "PBEsol": -0.5}, "slopes_of_the_barrier": {"meV_per_%_of_biaxial_strain": {"(0 0 1)": {"r²SCAN": 75, "HSE06": 67, "PBEsol": 67}}, "meV_per_%_of_strain_under_uniaxial_stress": {"[1 0 0]": {"r²SCAN": 3, "HSE06": 3, "PBEsol": -11}}}, "classical_rates_with_an_assumed_prefactor_of_1e13_per_s": {"at_400_°C": {"log10_of_hops_per_s": {"r²SCAN": -9.3, "HSE06": -11.1, "PBEsol": -8.6}, "factor_at_1_GPa_of_pressure": {"r²SCAN": 1.0, "HSE06": 0.95, "PBEsol": 1.1}, "range_of_the_methods_in_decades": 2.5}}}, "agreement_of_the_methods": "Each of the defect's volumes and slopes has 3 methods. Of the 6 that aren't close to zero, they differ on the sign of 1 (the uniaxial slope for the barrier on [1 0 0]), and their range is a median 7% of the largest size.", "series_in_r²SCAN": {"hydrostatic_pressure": {"volume_change_%": [-1.5, 0.0, 1.5], "pressure_GPa": [3.49, 0.0, -3.19], "lowest_form": {"mean_distance_from_Mo_to_its_5_nearest_O_Å": [2.103, 2.106, 2.106]}, "saddle": {"mean_distance_from_Mo_to_its_1_nearest_O_Å": [1.755, 1.757, 1.76]}, "barrier_eV": [2.974, 2.981, 2.98]}, "biaxial_strain_on_(0 0 1)": {"strain_%": [-2.0, -1.0, 0.0, 1.0, 2.0], "stress_GPa": [-10.48, -5.03, 0.0, 4.53, 8.4], "volume_change_per_unit_strain": 1.4, "lowest_form": {"mean_distance_from_Mo_to_its_5_nearest_O_Å": [2.103, 2.106, 2.106, 2.104, 2.085]}, "saddle": {"mean_distance_from_Mo_to_its_1_nearest_O_Å": [1.78, 1.758, 1.757, 1.761, 1.769]}, "barrier_eV": [2.844, 2.909, 2.981, 3.06, 3.336]}, "uniaxial_stress_along_[1 0 0]": {"strain_%": [-1.0, 0.0, 1.0], "stress_GPa": [-3.38, 0.0, 3.15], "volume_change_per_unit_strain": 0.52, "lowest_form": {"mean_distance_from_Mo_to_its_5_nearest_O_Å": [2.111, 2.106, 2.096]}, "saddle": {"mean_distance_from_Mo_to_its_1_nearest_O_Å": [1.757, 1.757, 1.757]}, "barrier_eV": [2.982, 2.981, 2.993]}}, "run_times": ["r²SCAN relaxation and search for lower states of the perfect supercell, in the DFT code (144 atoms): 171 s on 16 vCPUs (AMD EPYC).", "r²SCAN relaxation and search for lower states, in the DFT code, 2 runs (145 atoms): 283 to 683 s each on 16 vCPUs (AMD EPYC, Intel Xeon).", "r²SCAN relaxations and searches for lower states under strain of the perfect supercell, in the DFT code, 3 runs (144 atoms): 252 to 462 s each on 16 vCPUs (AMD EPYC).", "r²SCAN relaxations and searches for lower states under strain, in the DFT code (145 atoms): 6,206 s on 16 vCPUs (Intel Xeon).", "r²SCAN saddle search and search for lower states, in the DFT code (145 atoms): 756 s on 16 vCPUs (AMD EPYC).", "r²SCAN saddle searches and searches for lower states under strain, in the DFT code (145 atoms): 6,954 s on 16 vCPUs (AMD EPYC).", "HSE06 relaxation and search for lower states of the perfect supercell, in the DFT code (144 atoms): 43 s on one H200.", "HSE06 relaxation and search for lower states, in the DFT code (145 atoms): 1,998 s on 16 vCPUs (Intel Xeon).", "HSE06 saddle search and search for lower states, in the DFT code (145 atoms): 4,520 s on 16 vCPUs (AMD EPYC 9755).", "PBEsol relaxation and search for lower states of the perfect supercell, in the DFT code (144 atoms): 105 s on 8 vCPUs (AMD EPYC).", "PBEsol relaxation and search for lower states, in the DFT code (145 atoms): 368 s on 8 vCPUs (AMD EPYC 9755).", "PBEsol saddle search and search for lower states, in the DFT code (145 atoms): 1,000 s on 8 vCPUs (Intel Xeon)."]}